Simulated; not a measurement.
{"formula": "La2MgNiO6", "space_group": "R-3", "property": "electronic permittivity and Born charges", "method": {"name": "HSE06 perturbation theory, with the ions held, on the structure from r²SCAN+U (U = 2.4 eV on Ni)", "program": "dft", "known_error": "In our tests of HSE06 on 19 crystals without moments, the electronic permittivity was typically 2% from the measured one, and at worst 35% too low."}, "notes": ["The indices and the reflectance, at normal incidence, hold well below the gap and above the vibrations, and the polarisability is by Clausius and Mossotti's relation. A single permittivity is a mean over directions, and the single index and the reflectance follow from the mean electronic permittivity. The principal indices are listed lowest first, and the birefringence is their spread.", "Tensors have x along a and y in the plane of a and b, and a Born tensor is that of the atom at its site's listed position, with a row for each direction of the field.", "The structure's stability wasn't tested in HSE06.", "The remaining notes are on the crystal's structure and ground state.", "In a compound of low-spin Fe, Co or Ni without moments, the gap in r²SCAN+U can be too wide as well as too narrow."], "structure": {"cell": {"a": 5.476, "c": 13.177}, "sites": [["La", "6c", 0, 0, 0.2508], ["Mg", "3a", 0, 0, 0], ["Ni", "3b", 0, 0, 0.5], ["O", "18f", 0.0152, 0.4569, 0.2475]], "relaxed_in": "r²SCAN+U (U = 2.4 eV on Ni)", "starting_structure": "a calculated one from the Materials Project"}, "values": {"electronic_permittivity": 5.34, "refractive_index": 2.31, "principal_refractive_indices": [2.296, 2.318, 2.318], "birefringence": 0.022, "reflectance_below_the_gap": 0.157, "electronic_polarisability_Å3_per_formula_unit": 16.1, "electronic_permittivity_tensor": [[5.37, 0, 0], [0, 5.37, 0], [0, 0, 5.27]], "born_charges_e": [{"site": "La", "mean": 4.26, "tensor": [[4.37, 0.23, 0], [-0.23, 4.37, 0], [0, 0, 4.06]]}, {"site": "Mg", "mean": 2.86, "tensor": [[2.88, -0.43, 0], [0.43, 2.88, 0], [0, 0, 2.83]]}, {"site": "Ni", "mean": 2.3, "tensor": [[2.34, -0.15, 0], [0.15, 2.34, 0], [0, 0, 2.22]]}, {"site": "O", "mean": -2.28, "tensor": [[-2.22, -0.28, 0.32], [-0.32, -2.43, 0.32], [0.33, 0.37, -2.19]]}]}, "ground_state": {"method": "r²SCAN+U", "program": "dft", "energy_above_hull_meV_per_atom": 0, "magnetic_order": "none"}, "run_times": {"this_property": ["HSE06 single point (10 atoms, 50 k-points): 13 s on 16 vCPUs (AMD EPYC).", "HSE06 DFPT permittivity and Born charges with their ground state (10 atoms, 50 k-points, further k-points of its own for the field's response): 38 s on 16 vCPUs (AMD EPYC).", "Together these used 14 vCPU-minutes."]}}